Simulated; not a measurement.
{"formula": "Ti4CN3", "space_group": "R-3m", "property": "surface energy and work function", "of": {"face": "(0 1 -1 5)", "terminations": ["half a plane of Ti, with N at 0.31 Å, Ti at 0.61 Å, N at 0.92 Å, Ti at 1.20 Å and C at 1.50 Å beneath it as cut", "half a plane of Ti, with N at 0.30 Å, Ti at 0.58 Å and C at 0.88 Å beneath it as cut"]}, "method": {"name": "r²SCAN on a slab", "program": "dft", "known_error": "In our r²SCAN tests, work functions were 0.2 eV too low on average and up to 0.7 (37 faces of 16 crystals), and five elements' mean surface energies within 21% of measurement; compounds' are untested."}, "notes": ["The surface stress is rough: in our test on one face of a metal, it went from 0.8 to 1.9 N/m with the mesh and the thickness.", "The cut leaves half of one plane on each side, and a face that ends in a whole plane can have very different values.", "The cut breaks 49.5 Ti–Ti (2.98 to 3.04 Å), 21.6 Ti–N (2.12 to 2.15 Å) and 6.2 Ti–C (2.12 Å) bonds per nm², for the two new faces together.", "The slab's two sides differ, so its energy and stress are their means, and any pair of numbers is in the order of the terminations.", "The slab is bare and stoichiometric. A learned potential (PET-OMat) chose its cut and starting positions, from which r²SCAN relaxed it, with its middle held. A reconstruction may have been missed, and no other thickness was tried."], "values": {"mean_surface_energy_J_per_m2": 2.1, "work_function_eV": [2.74, 2.93], "mean_tensile_surface_stress_averaged_over_directions_N_per_m": 1.9, "outer_atoms_move_out_from_slab_middle_A": [{"Ti": -0.14}, {"Ti": -0.14}]}, "structure": {"cell": {"a": 3.008, "c": 29.523}, "sites": [["Ti", "6c", 0, 0, 0.1257], ["Ti", "6c", 0, 0, 0.3748], ["C", "3a", 0, 0, 0], ["N", "3b", 0, 0, 0.5], ["N", "6c", 0, 0, 0.2488]], "relaxed_in": "r²SCAN", "starting_structure": "a calculated one from the Materials Project", "slab": {"atoms": 80, "thickness_A": 11.9, "surface_cell": {"a": 6.02, "b": 10.86, "gamma": 82.0}}}, "ground_state": {"method": "r²SCAN", "program": "dft", "energy_above_hull_meV_per_atom": 11, "magnetic_order": "none"}, "notes_on_the_results": {"notes": ["Another cut of this face gives 2.11 J/m², as the mean of its two sides.", "Another cut of this face gives 1.99 J/m²."]}, "run_times": {"this_property": ["The learned potential PET-OMat, first guess at the structure, which DFT may not use (8 atoms): 15 s on 4 vCPUs (Intel Xeon).", "The learned potential PET-OMat, screening and relaxations of candidate slabs, 3 runs (at most 112 atoms): from 31 s (1 face) to 2.8 min (13 faces) on 16 vCPUs (AMD EPYC), summing to 4.1 min.", "r²SCAN relaxation in a fixed cell (40 atoms, 36 k-points, cell with vacuum, 7 steps): 47 s on 16 vCPUs (Intel Xeon).", "r²SCAN single point, 2 runs: 64 s (40 atoms, 90 k-points, cell with vacuum) and 98 s (8 atoms, 2,790 k-points) on 4 vCPUs.", "r²SCAN relaxation in a fixed cell, 4 runs (cell with vacuum): from 75 s (32 atoms, 84 k-points, 5 steps) to 3.0 min (80 atoms, 24 k-points, 6 steps) on 16 vCPUs (AMD EPYC), summing to 7.4 min.", "r²SCAN single point, 6 runs: from 37 s (16 atoms, 1,260 k-points) to 2.7 min (80 atoms, 45 k-points, cell with vacuum) on 16 vCPUs (AMD EPYC), summing to 8.6 min.", "r²SCAN single point (8 atoms, 2,520 k-points): 56 s on 4 vCPUs (AMD EPYC).", "Together these used 5.8 vCPU-hours.", "These runs were for 5 cuts of its faces together."]}}